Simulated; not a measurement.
{"formula": "YbZn2(PO4)2", "space_group": "P-1", "property": "Bader charges", "method": {"name": "r²SCAN, with Bader's analysis of the density", "program": "our DFT code", "known_error": "In our tests on over 100 crystals, our DFT code's and VASP's mean charges of an element differed by 0.01 e in the median, and by about 0.3 e at most, in perchlorates, where our DFT code's match a calculation with all the electrons."}, "notes": ["Sites are numbered by element in the order of the structure's list, and are given only where an element's atoms differ by 0.05 e or more.", "A Bader charge is not an oxidation state: in a salt it's usually smaller, and in an alloy it also counts how the atoms share the space.", "Our own script averages the atoms' charges, and gives any maximum of the density on a bond between two like atoms of a non-metal or metalloid to those atoms.", "Electrons between the atoms, as in an electride, count as an atom's unless the density has a maximum there.", "The values leave out spin–orbit coupling.", "The remaining notes are on the crystal's structure and ground state.", "r²SCAN binds trivalent Yb too weakly, by about 0.6 eV for each Yb atom beyond its usual error, and divalent YbCl₂ by 0.4, in our tests against measurement.", "r²SCAN can give a metal moments that are too large, or that the real one lacks, and can choose the wrong order."], "caution": "The crystal's structure or ground state is in some doubt; see the notes after the results.", "structure": {"cell": {"a": 4.958, "b": 8.414, "c": 9.045, "alpha": 113.79, "beta": 102.36, "gamma": 94.32}, "sites": [["Yb", "2i", 0.222, 0.2323, 0.0542], ["Zn", "2i", 0.1581, 0.4159, 0.7087], ["Zn", "2i", 0.3866, 0.1134, 0.4162], ["P", "2i", 0.1128, 0.7806, 0.6965], ["P", "2i", 0.3162, 0.7083, 0.1793], ["O", "2i", -0.0106, 0.6143, 0.7088], ["O", "2i", 0.006, 0.3298, 0.8504], ["O", "2i", 0.048, 0.9399, 0.8348], ["O", "2i", 0.054, 0.2227, 0.4736], ["O", "2i", 0.3761, 0.7558, 0.0437], ["O", "2i", 0.4278, 0.7865, 0.7058], ["O", "2i", 0.4402, 0.8682, 0.3549], ["O", "2i", 0.4397, 0.5499, 0.1928]], "relaxed_in": "r²SCAN", "starting_structure": "a guess, made by putting other elements into another crystal's structure, and relaxing or resizing it with learned potentials"}, "values": {"mean_charges_e": {"Yb": 1.8, "Zn": 1.38, "P": 3.86, "O": -1.53}, "charges_of_unlike_sites_e": {"O1": -1.53, "O2": -1.53, "O3": -1.57, "O4": -1.5, "O5": -1.57, "O6": -1.53, "O7": -1.51, "O8": -1.53}, "mean_basin_volumes_Å3": {"Yb": 14.7, "Zn": 11.0, "P": 2.8, "O": 15.3}}, "ground_state": {"method": "r²SCAN", "program": "our DFT code", "energy_above_hull_meV_per_atom": 33, "magnetic_order": "ferromagnetic", "kind_of_order_is_decided_in_this_method": false}, "notes_on_the_results": {"notes": ["The remaining notes are on the crystal's structure and ground state.", "The magnetic order is undecided, since the lowest states are too close to rank with confidence.", "r²SCAN puts ytterbium's filled 4f states too high, which often closes a gap, and then makes its magnetic order unreliable. In that functional the crystal's electrons nearly fill whole bands, so the real one may well be a semiconductor.", "Spin–orbit coupling takes the ground state's density of states at the Fermi level from 0.31 to 0.58 per eV per atom. So large a change may come from a sharp peak, and is then unreliable.", "Spin–orbit coupling takes the ground state's largest spin moment from 0.17 to 0.11 μB.", "Its moment on Yb probably comes from its 4f states lying too high, since divalent Yb has none."]}, "run_times": {"this_property": ["Our DFT code, r²SCAN single point with Bader charges (26 atoms, 324 k-points, spin-polarised): 11 min on 16 vCPUs (Intel Xeon)."]}}